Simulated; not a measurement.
{"formula": "FeInZrS3", "space_group": "Cmcm", "property": "magnetic ground state among collinear orders", "method": {"name": "r²SCAN", "program": "dft", "known_error": "On metals of V to Ni other than oxides and halides in our tests, it told rightly whether a magnet has a net moment or is an antiferromagnet in 82 of 96, made strong magnets' net moments 14% too large on average, and gave moments to 13 of 22 that have no magnetic order. Its competing phases and elements may have used any of our builds. Put on one zero, their energies agreed within 0.13 meV per atom in nine of ten, but about one magnetic run in fifty ended in another state."}, "notes": ["The moments are spins alone, and a site's is that within a sphere whose radius is about 0.4 of its atom's shortest bond.", "A label such as S1 counts that element's sites, in the structure's order.", "Without a U, r²SCAN can turn an insulating sulfide or selenide with moments into a metal, as r²SCAN did GaV₄S₈ in our tests, though most such metals had no gap in HSE06 either.", "r²SCAN can give a metal moments that are too large, or that the real one lacks, and can choose the wrong order.", "r²SCAN puts the magnetic metals Cr, Fe and Co too low in energy beside many of their compounds, so this crystal's energy above the hull may be too high."], "caution": "Some of these results are doubtful; see the notes after them.", "values": {"magnetic_order": "ferromagnetic", "kind_of_order_is_decided_in_this_method": false, "net_moment_μB_per_formula_unit": 3.0, "magnetisation_T": 0.27, "site_moments_μB": {"Fe": 2.89, "Zr": [-0.16, -0.22], "S1": 0.09, "S2": 0.05}, "spin_polarisation_at_fermi_level_percent": -100, "whole_band_gap_of_the_insulating_spin_eV": 1.0, "list_of_orders": [{"order": "spins opposed in none of the Fe–Fe pairs at 3.70 Å, none at 4.96 Å and all at 7.35 Å", "energy_meV_per_magnetic_atom": -0.2}, {"order": "parallel spins", "energy_meV_per_magnetic_atom": 0}, {"order": "spins opposed in half of the Fe–Fe pairs at 3.70 Å, none at 4.96 Å and 3/4 at 7.35 Å", "energy_meV_per_magnetic_atom": 12.0}, {"order": "spins opposed in half of the Fe–Fe pairs at 3.70 Å, none at 4.96 Å and 1/4 at 7.35 Å", "energy_meV_per_magnetic_atom": 13.1}, {"order": "spins opposed in all of the Fe–Fe pairs at 3.70 Å, all at 4.96 Å and half at 7.35 Å", "energy_meV_per_magnetic_atom": 28}]}, "structure": {"cell": {"a": 3.688, "b": 14.269, "c": 9.754}, "sites": [["Fe", "4c", 0, 0.4669, 0.25], ["In", "4c", 0, 0.7449, 0.25], ["Zr", "4a", 0, 0, 0], ["S", "4c", 0, 0.0667, 0.25], ["S", "8f", 0, 0.377, 0.0559]], "relaxed_in": "r²SCAN", "starting_structure": "a calculated one from the Open Quantum Materials Database"}, "ground_state": {"method": "r²SCAN", "program": "dft", "energy_above_hull_meV_per_atom": 73}, "notes_on_the_results": {"notes": ["By their coarse meshes of k-points, the list's energies can be several meV off.", "The polarisation is averaged over about 0.1 eV, and is negative since it favours the minority spin.", "The magnetic order is undecided, since an order that lay near or below parallel spins in rougher runs has no final run on this structure. The values are for the lowest that has one.", "This is the lowest state found from 12 collinear starts. The list's distances and energies, per Fe, are from rougher runs with fewer k-points, on the structure to which parallel spins first relaxed. With the two compared states relaxed and with the full k-points, the best other state (spins opposed in half of the pairs at 3.70 Å, none at 4.96 Å and 3/4 at 7.35 Å) lies 11.7 meV per Fe higher. The list leaves out further states, from +32 up.", "Parallel spins gain 14.3 meV per Fe by a distortion that changes the crystal's symmetry, to which an opposed order led.", "A distortion to a lower symmetry shifts atoms by up to 0.07 Å, which is averaged out in the structure that is given. Before that averaging, Fe has 4 S (2 at 2.29, 1 at 2.30 and 1 at 2.36 Å).", "Another order, which lay 0.2 meV per Fe below parallel spins in the rougher runs, has no final run on this state's structure. So their lead may be smaller.", "It is a half-metal, with its gap in the majority spin."]}}